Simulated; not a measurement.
{"formula": "Na3LiP2O7", "space_group": "C222_1", "property": "orbital make-up of the electronic states", "method": {"name": "r²SCAN, with Löwdin's projections of the states", "program": "our DFT code", "known_error": "In our tests on 61 crystals, our DFT code and VASP agreed within 0.05 eV on a centre and 1 point on a share nine times in ten, but another choice of orbitals often changes a share by 10 to 60% of itself, and typically moves a centre by 0.1 eV, or by 0.3 for an early metal's d and 0.7 for a metal's p."}, "notes": ["Our DFT code projects the states on free atoms' orbitals, made orthogonal by Löwdin's method, and our own script averages over energy, so counts and shares are approximate.", "A shell's centre is the mean energy of the middle 80% of its filled states, over all its element's atoms, and its marks are the means around their 10% and 90% points. Its count includes its share of the bonds, so a formally empty shell has one too.", "What a shell has below the lowest energy that is counted, as in the 2s bands of N, O and F, is left out, so its count can be short.", "Energies are from the valence-band top, and states are counted down to −12 eV. A shell may have gaps between its marks, so its centre is a mean and needn't be a level. Weight in a distant band can pull a mark far out, and the centre too.", "The shares of the highest filled and the lowest empty state are means over any states that are degenerate with them. Those within 0.3 eV can differ, since a flatter band nearby can outweigh that state.", "The remaining notes are on the crystal's structure and ground state.", "The gap in r²SCAN is typically 20 to 30% too narrow, by our tests."], "caution": "Some of these results are doubtful; see the notes after them.", "structure": {"cell": {"a": 5.485, "b": 9.108, "c": 12.2}, "sites": [["Na", "4a", 0.1544, 0, 0], ["Na", "8c", 0.1271, 0.3268, 0.8802], ["Li", "4b", 0, 0.0399, 0.25], ["P", "8c", 0.1419, 0.3326, 0.1481], ["O", "4b", 0, 0.4097, 0.25], ["O", "8c", 0.0429, 0.3254, 0.4442], ["O", "8c", 0.147, 0.0621, 0.6276], ["O", "8c", 0.227, 0.1821, 0.1871]], "relaxed_in": "r²SCAN", "starting_structure": "a calculated one from the Materials Project"}, "values": {"filled_shells": {"P 3p": {"electrons_per_atom": 1.1, "centre_eV": -4.72, "lower_mark_eV": -8.1, "upper_mark_eV": -2.4}, "O 2p": {"electrons_per_atom": 5.1, "centre_eV": -2.37, "lower_mark_eV": -5.7, "upper_mark_eV": -0.3}}, "shares_within_0.3_eV_of_the_valence_band_top_percent": {"O 2p": 99, "the rest": 1}, "shares_within_0.3_eV_of_the_conduction_band_bottom_percent": {"O 2p": 2, "the rest": 97}, "shares_of_the_highest_filled_state_percent": {"O 2p": 99, "the rest": 1}, "shares_of_the_lowest_empty_state_percent": {"O 2p": 1, "the rest": 99}}, "ground_state": {"method": "r²SCAN", "program": "our DFT code", "energy_above_hull_meV_per_atom": 0, "magnetic_order": "none"}, "notes_on_the_results": {"notes": ["The rest of the states lies in shells that aren't named, such as most elements' outer s, or in no orbital, as between the atoms. At the conduction-band bottom it is so large that the named shells are a poor description. Most metals' empty p shells aren't projected on, so their neighbours' counts and shares take in part of that weight."]}, "run_times": {"this_property": ["Our DFT code, r²SCAN single point with density of states (26 atoms, 108 k-points, 720-point k-mesh for the density of states): 61 s on 16 vCPUs (AMD EPYC)."]}}